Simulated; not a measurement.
{"formula": "LaNiO2(O2)", "space_group": "P-1", "property": "lattice thermal conductivity", "of": {"temperature_K": 600}, "method": {"name": "the phonons' Boltzmann equation with three-phonon, four-phonon and isotope scattering but none by spins, and wave-like tunnelling between branches, on forces from r²SCAN+U", "program": "The DFT code, phono3py 4.13 and FourPhonon 1.3, with our own scripts for the force constants", "known_error": "In our test of r²SCAN near 300 K on 7 crystals with such strongly damped phonons, it was typically a factor of 1.4 from the measured value, and mostly too low. None of those was a metal or a magnet, or held hydrogen."}, "notes": ["The crystal is taken as perfectly ordered, and any mixing of its elements on one kind of site, as in a solid solution, would usually lower the conductivity, and greatly if their masses differ widely.", "The conductivity is a mean over directions, for the perfect lattice as it is at 0 K, whether or not that survives to this temperature.", "The force constants were fitted to the forces in 118 randomly displaced supercells, with Born charges found by perturbation theory with PBEsol+U, on the crystal as relaxed in that, with a U of 6.2 eV on Ni.", "The forces are those of the antiferromagnetic state that was calculated, at 0 K. Heat that the spins carry is left out, and so is their scattering of phonons. That scattering would lower the lattice's part, above all where the spins are disordered. In our test at 300 K, MnF₂, MnO and MnTe, and NiO and Fe₂O₃ with a U, came out at 0.7 to 1.4 times their measured conductivities, but Cr₂O₃ at 3.4 times.", "The strongest bonds set the cubic forces' share, which says little of a loosely held atom.", "The carriers' medians are weighted by the heat that each mode carries, and that of the free path needn't be the product of the other two. These medians follow whichever modes still carry the heat, so more scattering can raise them.", "Branches are counted from the lowest at each wavevector.", "The phonons' mesh has 2,025 wavevectors, and a listed mode's share of the heat is that of all its equivalent wavevectors together. The modes nearest Γ also stand for the longer waves that the mesh misses, so their shares, and those of the lowest frequencies, depend on the mesh.", "Tunnelling between branches is in the conductivity, and is left out of the shares of the heat and of the medians.", "The grains' walls are taken to scatter every phonon. The values by axis within one grain have the bulk crystal's tunnelling.", "An element's sites are numbered in the order in which the structure lists them.", "The heat capacity and the diffusivity too are the vibrations' alone.", "Wavevectors q are in the reciprocal axes of the conventional cell.", "The remaining notes are on the crystal's structure and ground state.", "In our tests on oxides, the gap in r²SCAN with a U missed measured ones by 0.5 eV on average, and was about as often too wide as too narrow.", "r²SCAN+U can choose the wrong magnetic order, or give one to a crystal that really has none."], "caution": "Some of these results are doubtful; see the notes after them.", "values": {"conductivity_W_per_m_K": 3.6, "conductivity_by_axis_W_per_m_K": {"a": 3.6, "b": 3.4, "c": 2.8}, "principal_conductivities_W_per_m_K": [2.6, 3.0, 5.0], "isotopically_pure_conductivity_W_per_m_K": 3.6, "conductivity_in_100_nm_grains_W_per_m_K": 2.9, "conductivity_by_axis_within_one_100_nm_grain_W_per_m_K": {"a": 3.0, "b": 2.9, "c": 2.3}, "frequency_below_which_heat_is_carried_in_100_nm_grains_cm-1": {"50%": 85, "90%": 309}, "percent_of_heat_by_the_lowest_three_branches_in_100_nm_grains": 68, "lattice_thermal_diffusivity_mm2_per_s": 1.2, "isochoric_heat_capacity_MJ_per_m3_K": 2.98, "heat_carriers": {"median_free_path_nm": 8.1, "median_speed_km_per_s": 2.7, "median_lifetime_ps": 2.9, "percent_of_heat_capacity_that_carries_half_the_heat": 1.9}, "frequency_below_which_heat_is_carried_cm-1": {"50%": 71, "90%": 269}, "percent_of_heat_by_frequency_cm-1": {"0 to 50": 34, "50 to 100": 33, "100 to 150": 15, "150 to 200": 6, "200 to 250": 2, "250 to 300": 2, "300 to 350": 2, "350 to 400": 1, "400 to 450": 1, "450 to 500": 1, "over 500": 4}, "percent_of_heat_by_branch": {"1": 25, "2": 25, "3": 23, "4": 7, "5": 5, "6": 1, "7 to 18": 12}, "modes_that_carry_the_most_heat": [{"branch": 3, "at": "q = (1/15, 0, 0)", "equivalent_wavevectors": 2, "frequency_cm-1": 36, "speed_km_per_s": 5.8, "lifetime_ps": 25, "percent_of_heat": 2.4}, {"branch": 3, "at": "q = (0, 1/15, 0)", "equivalent_wavevectors": 2, "frequency_cm-1": 37, "speed_km_per_s": 6.0, "lifetime_ps": 20, "percent_of_heat": 2.0}, {"branch": 3, "at": "q = (0, 0, 1/9)", "equivalent_wavevectors": 2, "frequency_cm-1": 40, "speed_km_per_s": 6.0, "lifetime_ps": 13, "percent_of_heat": 1.5}, {"branch": 1, "at": "q = (1/15, 1/15, 0)", "equivalent_wavevectors": 2, "frequency_cm-1": 16, "speed_km_per_s": 2.5, "lifetime_ps": 78, "percent_of_heat": 1.4}, {"branch": 2, "at": "q = (1/15, 1/15, 0)", "equivalent_wavevectors": 2, "frequency_cm-1": 19, "speed_km_per_s": 2.8, "lifetime_ps": 61, "percent_of_heat": 1.3}, {"branch": 1, "at": "q = (1/15, 0, 0)", "equivalent_wavevectors": 2, "frequency_cm-1": 19, "speed_km_per_s": 3.2, "lifetime_ps": 45, "percent_of_heat": 1.3}, {"branch": 1, "at": "q = (0, 1/15, 0)", "equivalent_wavevectors": 2, "frequency_cm-1": 18, "speed_km_per_s": 3.1, "lifetime_ps": 42, "percent_of_heat": 1.2}, {"branch": 3, "at": "q = (1/15, 1/15, 0)", "equivalent_wavevectors": 2, "frequency_cm-1": 37, "speed_km_per_s": 5.2, "lifetime_ps": 15, "percent_of_heat": 1.1}], "heat_capacity_weighted_anharmonic_linewidth_percent_of_frequency": 5.7, "cubic_forces_at_classical_thermal_displacements_percent_of_harmonic": 24, "four_phonon_percent_of_heat_carrying_phonons_scattering": 13, "tunnelling_percent_of_conductivity": 9}, "structure": {"cell": {"a": 3.977, "b": 4.021, "c": 5.732, "alpha": 72.42, "beta": 74.47, "gamma": 63.64}, "sites": [["La", "1a", 0, 0, 0], ["Ni", "1h", 0.5, 0.5, 0.5], ["O", "2i", 0.0032, 0.1676, 0.5211], ["O", "2i", 0.382, 0.3886, 0.8322]], "relaxed_in": "r²SCAN+U (U = 2.4 eV on Ni)", "starting_structure": "a calculated one from the Alexandria database"}, "ground_state": {"method": "r²SCAN+U", "program": "dft", "energy_above_hull_meV_per_atom": 169, "magnetic_order": "antiferromagnetic"}, "notes_on_the_results": {"notes": ["The direction of the lowest principal value lies 18° from c.", "The conductivity would be 15% higher without four-phonon scattering, and unchanged in the relaxation-time approximation.", "Our own correction for the longest sound waves, which phono3py's mesh samples poorly, gives 9% of the conductivity.", "Tunnelling isn't calculated again for the mean values without four-phonon scattering, with one isotope of each element and in grains, but is held at 0.34 W/(m K).", "By the fitted force constants, the lowest optical mode at Γ is 91 cm⁻¹, moving the atoms mostly along b, with 39% of its kinetic energy on La, 33% on Ni and 28% on O (28% on O1); and the lowest mode of the waves that double the cell, at q = (0, 0, 1/2), is 43 cm⁻¹, moving the atoms mostly along b, with 87% of its kinetic energy on La and 13% on O (12% on O2).", "At 600 K its phonons are strongly damped. Heat then also shifts their frequencies, which is left out, and can change the value by a third or more.", "A separate calculation of its harmonic spectrum, by frozen waves, found no imaginary mode at its own wavevectors."]}, "run_times": {"this_property": ["Drawing of randomly displaced supercells: 2 s on 4 vCPUs (AMD EPYC).", "r²SCAN+U single point, 122 runs (spin-polarised): from 23 s (36 atoms, 12 k-points) to 3.5 min (60 atoms, 12 k-points) on 16 vCPUs (AMD EPYC), summing to 1.9 h.", "PBEsol+U single point, 4 runs (12 atoms, spin-polarised): from 7 s (36 k-points, light settings) to 23 s (72 k-points) on 4 vCPUs (AMD EPYC), summing to 51 s.", "PBEsol+U single point, 2 runs (12 atoms, spin-polarised): 16 s (270 k-points) and 22 s (288 k-points) on 16 vCPUs (AMD EPYC).", "PBEsol+U search for the lowest filling of the orbitals, 2 runs (12 atoms, 24 k-points, spin-polarised, light settings): 13 to 39 s each on 4 vCPUs (AMD EPYC).", "PBEsol+U relaxation (12 atoms, 140 k-points, spin-polarised, 7 steps): 24 s on 16 vCPUs (AMD EPYC).", "PBEsol+U single point with band energies, 3 runs (12 atoms, 270 k-points, spin-polarised): from 12 s (bands at 15 k-points) to 27 s (bands at 446 k-points) on 16 vCPUs (AMD EPYC), summing to 56 s.", "PBEsol+U DFPT permittivity and Born charges with their ground state (12 atoms, 160 k-points, 192-point k-mesh for the field's response in a reduced basis, 576-point k-mesh for the sum of the electric susceptibility, spin-polarised): 3.7 min on 16 vCPUs (AMD EPYC).", "phono3py and FourPhonon, phonon Boltzmann transport with three-phonon scattering and randomly sampled four-phonon processes, after a fit of force constants to given forces (6 atoms, 2,025 three-phonon q-points): 8.5 min on 16 vCPUs (Intel Xeon).", "Together these used 34 vCPU-hours."]}}